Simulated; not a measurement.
{"formula": "TlInSe2", "space_group": "I4/mcm", "property": "relaxed structure and ground state", "method": {"name": "MS2", "program": "VASP 6.6.1", "in_general": "The crystal is relaxed with density functional theory in VASP, a plane-wave PAW code, using MS2, a meta-GGA functional, with spin. DFT starts from a learned potential's guess (PET-MAD or PET-OMat) where that lies near the starting structure, and from the starting structure too where the guess goes far. A few collinear magnetic orders are tried wherever a moment survives, and the relaxation keeps the starting symmetry unless such an order lowers it. All this is at 0 K, for perfectly ordered crystals, without zero-point energy, spin–orbit coupling, a Hubbard U or long-range dispersion forces. VASP gives the energies, forces and stresses, and our own optimiser moves the atoms and the cell, with the stress corrected for the finite cutoff. In our tests, runs on one structure settled in states up to 0.17 eV per atom apart, and volumes were up to 8% too small.", "caveats": ["Spin–orbit coupling, which is left out, may narrow or close this gap. In our tests on 202 insulators with thallium, pooled over methods from PBE and r²SCAN to hybrids and G₀W₀, it took 0.15 eV off the gap in the median, and up to 1.0."]}, "values": {"volume_Å3_per_atom": 27.91, "density_g_per_cm3": 7.1, "formation_energy_eV_per_atom": -0.503, "band_gap_eV": 0.75, "least_direct_gap_eV": 0.75, "magnetic_order": "none"}, "structure": {"cell": {"a": 8.073, "c": 6.85}, "sites": [["Tl", "4a", 0, 0, 0.25], ["In", "4b", 0, 0.5, 0.25], ["Se", "8h", 0.1736, 0.6736, 0]], "relaxed_in": "MS2", "starting_structure": "a measured one from the Crystallography Open Database", "before_relaxation": {"space_group": "I4/mcm", "cell": {"a": 8.064, "c": 6.833}, "sites": [["Tl", "4a", 0, 0, 0.25], ["In", "4b", 0, 0.5, 0.25], ["Se", "8h", 0.174, 0.674, 0]]}}, "measured": ["Measured at an unlisted temperature: a = 8.064 Å and c = 6.833 Å (Banys et al., Materials Letters 9, 269, 1990; COD 1537727). The relaxed volume is 0.5% larger. In the measured cell, the relaxed fractional coordinates put every atom within 0.01 Å of its measured place."], "notes_on_the_results": {"notes": ["Relaxed TlInSe₂: space group I4/mcm, 8 atoms in the primitive cell, 27.91 Å³ per atom, 7.10 g/cm³", "Neighbours: Tl has 2 Tl at 3.43 Å and 8 Se at 3.44 Å [TlSe₈ square antiprism]. In has 4 Se at 2.62 Å [InSe₄ tetrahedron, angles 98 to 115°]. Se has 2 In at 2.62 Å (82° apart) and 4 Tl at 3.44 Å. The shortest In–In distance is 3.43 Å.", "Formation energy: −0.503 eV per atom, from hcp Tl (space group P6_3/mmc), tetragonal In (space group I4/mmm) and trigonal Se (space group P3_121).", "Magnetism: no moments survive from a start with parallel spins.", "Band gap (MS2): 0.75 eV, direct, at the zone-boundary point k = (1, 0, 0). Spin–orbit coupling, which is left out, may narrow or close this gap. In our tests on 202 insulators with thallium, pooled over methods from PBE and r²SCAN to hybrids and G₀W₀, it took 0.15 eV off the gap in the median, and up to 1.0. Here k is in the reciprocal axes of the conventional cell."]}, "run_times": {"this_calculation": ["VASP, MS2 single point (8 atoms, 3×3×3 k-mesh, spin-polarised, light settings): 2.4 min on 4 vCPUs (AMD EPYC).", "The learned potential PET-OMat, finite-difference Hessian to precondition DFT's relaxation, 2 runs (8 atoms): 6 to 9 s each on 4 vCPUs.", "VASP, MS2 relaxation (8 atoms, 3×3×3 k-mesh, 4 steps): 5.0 min on 4 vCPUs (AMD EPYC).", "VASP, MS2 relaxation (8 atoms, 5×5×5 k-mesh, 3 steps): 2.8 min on 16 vCPUs (AMD EPYC).", "VASP, MS2 single point with band energies (8 atoms, 45 k-points, bands at 48 k-points): 7.0 min on 4 vCPUs (AMD EPYC).", "Together these used 1.7 vCPU-hours."]}}